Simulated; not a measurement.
{"material": "amorphous Si₅₇Al₂₇Mg₁₆ oxide", "family": "silicate glasses and oxynitrides", "design": {"base": "Si", "second": "Mg", "second_percent": 16, "third": "Al", "third_percent": 27, "fourth": null, "fourth_percent": 0, "nitrogen": 0}, "nominal_atomic_percent": {"Al": 9.98, "Mg": 5.91, "O": 63.03, "Si": 21.07}, "method": "One cell of this glass, which learned potentials quenched from the melt and DFT then relaxed. One cell's values scatter about the glass's. Springs kept the hot anions from pairing. So fast a quench leaves more disorder than a real glass has, and the composition may really crystallise or unmix. VASP then calculated the cells in r²SCAN+rVV10 at one k-point, without spin. A cell counts as relaxed if no force is over 0.15 eV/Å. A learned potential proposes how the ions follow a strain or a field, and directions in which it slides are pinned. That can leave one cell's modulus a fifth too high. The moduli are Voigt's averages, an upper bound. Neighbours are counted within 1.32 times the cation's usual distance to its three nearest anions, and their means are over the cations. The mean bond length averages each kind of bond's median. The formation energy is from the elements' crystals and molecules, whose runs had their own cutoff and k-meshes, with no correction. The electrons' responses are plain r²SCAN's. The spectrum is of independent electrons on a finer mesh, with the empty bands raised by HSE06's shift. Tauc's line is fitted where α is 30,000 to 200,000 per cm, and no gap is given where it ends well below the cells' lowest transitions. The index is at 633 nm, from ε∞ in a finite field, with that spectrum's dispersion.", "check_against_measurements": {"summary": "Against measurements on dense films and bulk glasses of oxides and oxynitrides, this method's mean error, and its root-mean-square error in a change, were: density 1% low and 5% (45 cases); Young's modulus 18% low and 21% (29 cases); index 1% high and 3% (34 cases); dielectric constant κ 3% low and 37% (76 cases); Tauc gap 13% low and 23% (31 cases, and 1 with no value). Over amorphous materials of all sorts, they were 1% high and 2% for 50 bond lengths, and 1% high and 13% for 53 coordination numbers. No formation energy or thermal conductivity was compared.", "properties": {"density": {"bar": "met", "least_change_taken_as_resolved": "12%"}, "Young's modulus": {"bar": "missed, with an error in a change of 21% (23% among films), against a bar of 11% and 64% for predicting no change", "least_change_taken_as_resolved": "26%"}, "refractive index": {"bar": "missed, with an error in a change of 4.1% among films, against a bar of 3.5% and 19% for predicting no change", "least_change_taken_as_resolved": "7%"}, "dielectric constant κ": {"bar": "missed, with an error in a change of 37% (45% among films), against a bar of 15% and 90% for predicting no change", "least_change_taken_as_resolved": "57%"}, "Tauc gap": {"bar": "missed, with an error in a change of 23%, against a bar of 9% and 39% for predicting no change", "least_change_taken_as_resolved": "26%"}, "mean bond length": {"bar": "missed, with an error in a change of 2.7% among films, against a bar of 2% and 22% for predicting no change", "least_change_taken_as_resolved": "4%"}, "mean coordination number": {"bar": "missed, with an error in a change of 13% (15% among films), against a bar of 10% and 69% for predicting no change", "least_change_taken_as_resolved": "17%"}}}, "atoms_in_the_cell": {"Al": 10, "Mg": 6, "O": 63, "Si": 21}, "density_g_per_cm3": 2.597, "youngs_modulus_gpa": 86.931, "mean_coordination": 4.216, "mean_bond_length_angstrom": 1.749, "formation_energy_ev_per_atom": -3.017, "static_dielectric_constant": 5.923, "refractive_index": 1.553, "tauc_gap_ev": 6.35, "bulk_modulus_gpa": 61.222, "shear_modulus_gpa": 34.405, "electronic_dielectric_constant": 2.381, "hse06_gap_between_levels_at_gamma_ev": 5.382, "failures": [], "structure_from_the_learned_potential": {"cubic_cell_side_angstrom": 10.881, "positions_angstrom": {"Al": [[1.703, 9.531, 6.624], [7.646, 7.388, 7.312], [1.209, 2.951, 3.965], [4.426, 9.203, 0.91], [1.109, 8.491, 3.679], [5.0, 6.076, 0.341], [6.903, 8.906, 4.749], [6.807, 4.795, 8.47], [1.509, 10.025, 1.005], [8.534, 0.531, 3.112]], "Mg": [[10.298, 5.355, 7.382], [5.45, 5.773, 5.584], [0.209, 7.038, 0.898], [0.038, 5.456, 4.14], [3.119, 9.817, 8.899], [0.227, 7.796, 8.782]], "O": [[7.267, 0.929, 7.973], [6.424, 8.23, 8.244], [10.308, 4.037, 0.022], [9.884, 10.505, 2.425], [5.772, 10.27, 1.124], [7.695, 3.7, 0.179], [1.034, 8.534, 1.926], [10.58, 3.475, 4.798], [4.715, 1.555, 6.082], [9.206, 3.256, 2.239], [1.129, 9.694, 8.543], [8.568, 4.771, 8.85], [6.43, 1.537, 4.195], [10.183, 8.334, 4.049], [1.914, 1.514, 4.553], [3.419, 6.072, 6.084], [1.966, 4.481, 4.399], [6.596, 3.527, 2.614], [1.598, 6.935, 4.281], [0.128, 8.787, 6.334], [4.25, 8.348, 2.413], [5.843, 6.319, 1.816], [5.401, 4.02, 4.942], [1.139, 1.479, 8.972], [6.024, 5.883, 9.718], [5.991, 10.135, 5.473], [2.133, 3.885, 9.686], [4.991, 7.909, 10.603], [1.078, 6.493, 7.468], [9.937, 6.216, 5.562], [6.024, 7.439, 4.296], [8.165, 8.264, 5.825], [7.663, 1.292, 1.667], [9.375, 7.319, 7.677], [6.078, 3.239, 8.525], [7.876, 9.695, 3.496], [6.781, 5.866, 7.06], [9.213, 2.235, 6.809], [6.383, 1.31, 10.356], [0.265, 3.753, 7.859], [3.443, 5.457, 0.371], [0.347, 10.731, 10.808], [0.881, 3.1, 2.248], [10.154, 8.247, 10.391], [4.572, 0.99, 8.559], [8.96, 8.089, 1.695], [1.925, 9.738, 4.691], [9.211, 1.252, 4.458], [1.196, 6.447, 10.208], [9.039, 2.229, 9.446], [3.011, 9.708, 0.009], [4.132, 0.197, 3.922], [8.172, 10.163, 0.05], [7.635, 7.664, 10.464], [3.346, 6.061, 8.714], [2.749, 2.7, 7.434], [7.972, 3.551, 4.905], [2.786, 0.003, 7.072], [10.683, 5.518, 2.165], [9.808, 0.095, 8.388], [4.046, 6.025, 3.666], [2.117, 0.057, 2.329], [2.921, 8.344, 7.344]], "Si": [[2.748, 5.841, 4.578], [8.77, 8.642, 0.147], [5.065, 7.094, 2.985], [7.742, 3.031, 1.635], [9.82, 7.771, 5.985], [6.063, 1.66, 8.802], [6.27, 7.548, 9.665], [9.331, 9.087, 2.895], [3.615, 1.371, 7.232], [1.491, 3.003, 8.474], [2.44, 5.446, 9.984], [2.516, 0.215, 3.846], [0.34, 0.096, 9.238], [2.647, 6.732, 7.419], [10.58, 3.978, 1.645], [6.947, 0.239, 0.511], [8.839, 1.358, 8.093], [5.311, 0.594, 4.938], [6.522, 3.207, 4.24], [9.269, 2.63, 5.242], [8.996, 3.724, 10.012]]}}, "structure_relaxed_by_dft": {"cubic_cell_side_angstrom": 10.879, "positions_angstrom": {"Al": [[1.697, 9.536, 6.615], [7.651, 7.395, 7.31], [1.211, 2.945, 3.967], [4.417, 9.2, 0.912], [1.113, 8.481, 3.674], [5.01, 6.075, 0.347], [6.904, 8.91, 4.749], [6.799, 4.796, 8.466], [1.505, 10.024, 1.003], [8.54, 0.533, 3.111]], "Mg": [[10.29, 5.36, 7.374], [5.457, 5.782, 5.584], [0.212, 7.03, 0.898], [0.039, 5.445, 4.136], [3.117, 9.818, 8.889], [0.231, 7.794, 8.788]], "O": [[7.258, 0.915, 7.972], [6.424, 8.238, 8.237], [10.302, 4.037, 0.019], [9.886, 10.503, 2.417], [5.763, 10.265, 1.127], [7.686, 3.696, 0.18], [1.035, 8.529, 1.921], [10.579, 3.472, 4.794], [4.711, 1.556, 6.082], [9.207, 3.25, 2.236], [1.132, 9.689, 8.544], [8.559, 4.771, 8.847], [6.431, 1.538, 4.198], [10.188, 8.329, 4.041], [1.916, 1.507, 4.556], [3.419, 6.075, 6.08], [1.971, 4.47, 4.403], [6.598, 3.534, 2.624], [1.602, 6.928, 4.274], [0.116, 8.817, 6.328], [4.236, 8.34, 2.411], [5.858, 6.324, 1.819], [5.398, 4.023, 4.958], [1.128, 1.483, 8.964], [6.021, 5.882, 9.713], [5.992, 10.132, 5.488], [2.125, 3.882, 9.693], [4.995, 7.908, 10.608], [1.075, 6.503, 7.458], [9.942, 6.219, 5.555], [6.017, 7.447, 4.301], [8.168, 8.261, 5.816], [7.655, 1.292, 1.676], [9.38, 7.32, 7.675], [6.076, 3.238, 8.515], [7.873, 9.698, 3.493], [6.782, 5.875, 7.059], [9.214, 2.229, 6.814], [6.383, 1.309, 10.353], [0.264, 3.763, 7.851], [3.449, 5.456, 0.375], [0.347, 10.74, 10.811], [0.888, 3.091, 2.248], [10.16, 8.251, 10.393], [4.565, 0.99, 8.557], [8.948, 8.085, 1.695], [1.928, 9.728, 4.684], [9.218, 1.241, 4.463], [1.198, 6.446, 10.205], [9.03, 2.224, 9.445], [3.003, 9.701, 0.004], [4.137, 0.192, 3.925], [8.167, 10.162, 0.055], [7.64, 7.66, 10.448], [3.344, 6.058, 8.709], [2.751, 2.712, 7.438], [7.974, 3.546, 4.912], [2.772, 0.014, 7.065], [10.688, 5.512, 2.163], [9.801, 0.084, 8.391], [4.051, 6.015, 3.66], [2.12, 0.056, 2.325], [2.923, 8.349, 7.334]], "Si": [[2.753, 5.832, 4.573], [8.767, 8.641, 0.144], [5.066, 7.092, 2.985], [7.736, 3.033, 1.64], [9.824, 7.779, 5.98], [6.058, 1.66, 8.801], [6.268, 7.55, 9.658], [9.33, 9.085, 2.892], [3.609, 1.378, 7.229], [1.487, 3.005, 8.472], [2.445, 5.443, 9.984], [2.52, 0.208, 3.845], [0.339, 0.095, 9.236], [2.648, 6.735, 7.412], [10.582, 3.97, 1.641], [6.941, 0.243, 0.519], [8.832, 1.348, 8.094], [5.316, 0.594, 4.942], [6.519, 3.21, 4.248], [9.27, 2.623, 5.247], [8.986, 3.721, 10.01]]}}, "run_times": ["melt and quench on the learned potential PET-MAD-S 1.6 (with VASP's single points, to correct its pressure), 6 runs (100 atoms): 4,120 to 6,064 s each on 4 vCPUs (AMD EPYC, Intel Xeon).", "r²SCAN+rVV10 relaxation in VASP, 6 runs (100 atoms): 224 to 650 s each on 16 vCPUs (AMD EPYC, Intel Xeon).", "r²SCAN response to a field in VASP, 4 runs (100 atoms): 531 to 1,105 s each on 16 vCPUs (AMD EPYC, Intel Xeon).", "r²SCAN+rVV10 force constants in VASP, 4 runs (100 atoms): 425 to 692 s each on 16 vCPUs (AMD EPYC, Intel Xeon).", "r²SCAN+rVV10 elastic constants in VASP, 6 runs (100 atoms): 606 to 1,158 s each on 16 vCPUs (AMD EPYC, Intel Xeon).", "HSE06 levels in VASP, 4 runs (100 atoms): 98 to 151 s each on 16 vCPUs (AMD EPYC, Intel Xeon).", "r²SCAN optical spectrum in VASP, 4 runs (100 atoms): 344 to 445 s each on 16 vCPUs (AMD EPYC, Intel Xeon)."]}